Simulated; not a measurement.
{"formula": "AlCrGeO6", "space_group": "P4_2nm", "property": "magnetic ground state among collinear orders", "method": {"name": "r²SCAN+U (U = 1 eV on Cr)", "program": "dft", "known_error": "On oxides and halides with a U in our tests, it told rightly whether a magnet has a net moment or is an antiferromagnet in 158 of 184, missed measured ordered moments by 0.3 μB on average, and gave an order to 10 of 11 that really have none. Its competing phases and elements may have used one too. Put on one zero, their energies agreed within 0.13 meV per atom in nine of ten, but about one magnetic run in fifty ended in another state."}, "notes": ["The moments are spins alone, and a site's is that within a sphere whose radius is about 0.4 of its atom's shortest bond.", "A label such as O1 counts that element's sites, in the structure's order.", "The polarisation is averaged over about 0.1 eV."], "caution": "Some of these results are doubtful; see the notes after them.", "values": {"magnetic_order": "ferromagnetic", "kind_of_order_is_decided_in_this_method": true, "net_moment_μB_per_formula_unit": 1.0, "magnetisation_T": 0.14, "site_moments_μB": {"Cr": 1.25, "O1": -0.08, "O2": -0.1, "O3": -0.07}, "spin_polarisation_at_fermi_level_percent": 100, "whole_band_gap_of_the_insulating_spin_eV": 1.89, "list_of_orders": [{"order": "parallel spins", "energy_meV_per_magnetic_atom": 0}, {"order": "spins opposed in none of the Cr–Cr pairs at 4.38 Å, half at 5.29 Å and none at 6.20 Å", "energy_meV_per_magnetic_atom": 6.0}, {"order": "spins opposed in none of the Cr–Cr pairs at 4.38 Å, all at 5.29 Å and none at 6.20 Å", "energy_meV_per_magnetic_atom": 8.3}, {"order": "spins opposed in half of the Cr–Cr pairs at 4.38 Å, half at 5.29 Å and half at 6.20 Å", "energy_meV_per_magnetic_atom": 8.9}, {"order": "spins opposed in all of the Cr–Cr pairs at 4.38 Å, half at 5.29 Å and none at 6.20 Å", "energy_meV_per_magnetic_atom": 11.4}]}, "structure": {"cell": {"a": 4.382, "c": 8.584}, "sites": [["Al", "2a", 0, 0, 0], ["Cr", "2a", 0, 0, 0.3327], ["Ge", "2a", 0, 0, 0.6671], ["O", "4c", 0.1957, 0.1957, 0.1671], ["O", "4c", 0.195, 0.195, 0.4989], ["O", "4c", 0.1992, 0.1992, 0.8329]], "relaxed_in": "r²SCAN+U (U = 1 eV on Cr)", "starting_structure": "a calculated one from the Alexandria database"}, "ground_state": {"method": "r²SCAN+U", "program": "dft", "energy_above_hull_meV_per_atom": 76}, "notes_on_the_results": {"notes": ["By their coarse meshes of k-points, the list's energies can be several meV off.", "This is the lowest state found from 14 collinear starts. The list's distances and energies, per Cr, are from rougher runs with fewer k-points, on the structure relaxed from parallel spins. With the two compared states relaxed and with the full k-points, the best other state of short period (spins opposed in none of the pairs at 4.38 Å, all at 5.29 Å and none at 6.20 Å) lies 8.1 meV per Cr higher. An order that turns over less often, as with two layers up and two down, or unevenly, as with one spin in four, lies closer to parallel spins, at +5.4 meV per Cr with the full k-points, but isn't counted as the best other state. The list leaves out further states, from +9.1 up.", "The electrons with a U may settle in several states, and this is the lowest that a search found in this cell.", "It is a half-metal, with its gap in the minority spin.", "The crystal comes out as a metal with its U, which suits insulators: a U favours moments, and an order of charges or orbitals that would open a gap can be missed."]}}